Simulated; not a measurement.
{"formula": "ErVO4", "space_group": "I4_1/amd", "property": "the elastic constants, and the bulk, shear and Young's moduli", "method": {"name": "small strains, starting from the crystal as relaxed in vdW-DF2", "program": "VASP 6.6.1", "run_in": "vdW-DF2", "as_run": ["VASP strained the relaxed crystal, in vdW-DF2."], "in_general": "The cell is strained slightly along each independent direction, its atoms are relaxed, and the elastic constants are read from the stresses, in the ground state's own method and magnetic order. The moduli are Hill's means for a dense polycrystal at 0 K. They say how a perfect crystal gives at first, and nothing of when it yields or breaks. Our DFT code, VASP or ABINIT gives the forces and stresses, and our own scripts fit the constants to them. Outside our DFT code they also relax the atoms, and they correct VASP's stress for its cutoff.", "caveats": ["Our PAW files hold the 4f electrons of Er in the core, as those of a trivalent ion, so its 4f moments and levels are left out unless a method treats that shell by name."]}, "notes": ["VASP strained the relaxed crystal, in vdW-DF2."], "structure": {"origin_choice": 2, "cell": {"a": 7.212, "c": 6.407}, "sites": [["Er", "4a", 0, 0.75, 0.125], ["V", "4b", 0, 0.25, 0.375], ["O", "16h", 0, 0.0645, 0.2011]], "relaxed_in": "vdW-DF2", "starting_structure": "a measured one from the Crystallography Open Database"}, "values": {"bulk_modulus_in_GPa": 129, "shear_modulus_in_GPa": 51, "Young's_modulus_in_GPa": 136}, "notes_on_the_results": {"notes": ["Elastic constants in GPa (atoms relaxed under strains of about 1%, x along a and y in the plane of a and b): C₁₁ = 238, C₁₂ = 46.7, C₁₃ = 81.2, C₃₃ = 280, C₄₄ = 45.1, C₆₆ = 20.8.", "A polycrystal, by Hill's mean: bulk modulus 129 GPa, shear modulus 51.2 GPa, Young's modulus 136 GPa, Poisson's ratio 0.33."]}, "run_times": {"this_calculation": ["The learned potential PET-OMat, finite-difference Hessian to precondition DFT's relaxation, 4 runs (12 atoms): 10 to 11 s each on 4 vCPUs (AMD EPYC), summing to 41 s.", "VASP, vdW-DF2 relaxation in a fixed cell for the elastic constants, 4 runs (12 atoms, 5×5×5 k-mesh): from 3.4 min (3 steps) to 4.7 min (4 steps) on 16 vCPUs (AMD EPYC), summing to 16 min.", "Together these used 4.3 vCPU-hours."]}}